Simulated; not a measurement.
{"formula": "RuO2", "space_group": "Pa-3", "property": "relaxed structure and ground state", "method": {"name": "revPBE", "program": "dft", "in_general": "The crystal is relaxed with density functional theory in a plane-wave PAW code, using revPBE, a GGA functional, with spin. DFT starts from a learned potential's guess (PET-MAD or PET-OMat) where that lies near the starting structure, and from the starting structure too where the guess goes far. A few collinear magnetic orders are tried wherever a moment survives, and the relaxation keeps the starting symmetry unless such an order lowers it. All this is at 0 K, for perfectly ordered crystals, without zero-point energy, spin–orbit coupling, a Hubbard U or long-range dispersion forces."}, "values": {"volume_Å3_per_atom": 9.8, "density_g_per_cm3": 7.52, "formation_energy_eV_per_atom": -0.768, "band_gap_eV": 0.0, "magnetic_order": "none"}, "structure": {"cell": {"a": 4.899}, "sites": [["Ru", "4a", 0, 0, 0], ["O", "8c", 0.3501, 0.3501, 0.3501]], "relaxed_in": "revPBE", "starting_structure": "a calculated one from the Materials Project", "before_relaxation": {"space_group": "Pa-3", "cell": {"a": 4.842}, "sites": [["Ru", "4a", 0, 0, 0], ["O", "8c", 0.3509, 0.3509, 0.3509]]}}, "notes_on_the_results": {"notes": ["Relaxed RuO₂: space group Pa-3, 12 atoms in the primitive cell, 9.80 Å³ per atom, 7.52 g/cm³", "Neighbours: Ru has 6 O at 2.01 Å [RuO₆ octahedron, angles 82 to 98°]. O has 3 Ru at 2.01 Å. The shortest Ru–Ru distance is 3.46 Å.", "Formation energy: −0.768 eV per atom, from hcp Ru (space group P6_3/mmc) and O₂ molecules.", "Magnetism: no moments. No lower state came from starting with parallel or opposed spins.", "Band gap (revPBE): none, so it is a metal. The density of states at the Fermi level, averaged over about 0.1 eV, is 0.49 per eV per atom."]}, "run_times": {"this_calculation": ["revPBE single point, 10 runs: from 2 s (12 atoms, 256 k-points, light settings) to 54 s (24 atoms, 128 k-points, spin-polarised, light settings) on 4 vCPUs, summing to 3.1 min.", "revPBE single point (24 atoms, 5×5×5 k-mesh, spin-polarised, light settings): 12 s on 16 vCPUs (Intel Xeon).", "revPBE relaxation (12 atoms, 432 k-points, 5 steps): 22 s on 4 vCPUs (Intel Xeon).", "revPBE single point with band energies (12 atoms, 432 k-points, bands at 121 k-points): 9 s on 4 vCPUs (AMD EPYC).", "Together these used 18 vCPU-minutes."]}}